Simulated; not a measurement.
{"formula": "LaFeCoC2", "space_group": "I-4m2", "property": "magnetic ground state among collinear orders", "method": {"name": "r²SCAN", "program": "our DFT code", "known_error": "On metals of V to Ni other than oxides and halides in our tests, it told rightly whether a magnet has a net moment or is an antiferromagnet in 82 of 96, made strong magnets' net moments 14% too large on average, and gave moments to 13 of 22 that have no magnetic order. Its competing phases and elements may have used any of our builds. Put on one zero, their energies agreed within 0.13 meV per atom in nine of ten, but about one magnetic run in fifty ended in another state."}, "notes": ["r²SCAN puts the magnetic metals Cr, Fe and Co too low in energy beside many of their compounds, so one that has been made can seem unstable, most of all where that element is among its competing phases."], "values": {"magnetic_order": "none", "kind_of_order_is_decided_in_this_method": true, "net_moment_μB_per_formula_unit": 0.0}, "structure": {"cell": {"a": 3.4, "c": 10.524}, "sites": [["La", "2a", 0, 0, 0], ["Fe", "2c", 0, 0.5, 0.25], ["Co", "2d", 0, 0.5, 0.75], ["C", "4e", 0, 0, 0.3362]], "relaxed_in": "r²SCAN", "starting_structure": "a calculated one from the Alexandria database"}, "ground_state": {"method": "r²SCAN", "program": "our DFT code", "energy_above_hull_meV_per_atom": 151}, "repeats": [{"of": "relaxation and ground state", "report": ["VASP relaxed LaFeCoC₂ again in r²SCAN, from our DFT code's structure but with its own starting spins, with VASP's own PAW files and energies of the elements. Our DFT code's values are in brackets.", "It has space group I-4m2, with a = 3.399 Å (3.400 Å), c = 10.519 Å (10.524 Å), and no atom shifted by more than 0.001 Å within the cell.", "Formation energy: −0.130 eV per atom (−0.131).", "Volume: 12.15 Å³ per atom (12.16).", "Gap: 0.00 eV (0.00)."], "run_times": {"this_calculation": ["VASP, r²SCAN single point, 14 runs: from 1.7 min (5 atoms, 72 k-points, spin-polarised, light settings) to 2.1 h (10 atoms, 256 k-points, spin-polarised, light settings) on 4 vCPUs (AMD EPYC), summing to 9.7 h.", "VASP, r²SCAN single point, 2 runs (20 atoms, 128 k-points, spin-polarised, light settings): 1.8 to 2.9 h each on 16 vCPUs (AMD EPYC).", "The learned potential PET-OMat, finite-difference Hessian to precondition DFT's relaxation, 3 runs (5 atoms): 8 to 12 s each on 4 vCPUs (Intel Xeon), summing to 31 s.", "VASP, r²SCAN relaxation (5 atoms, 288 k-points, 2 steps): 4.8 min on 4 vCPUs (AMD EPYC).", "VASP, r²SCAN relaxation, 2 runs (5 atoms, 288 k-points, spin-polarised, 5 steps): 7.3 to 7.7 min each on 16 vCPUs.", "VASP, r²SCAN single point with band energies (5 atoms, 800 k-points, bands at 172 k-points): 7.8 min on 4 vCPUs (AMD EPYC).", "Together these used 119 vCPU-hours."]}}], "notes_on_the_results": {"notes": ["No lower state came from starting with parallel or opposed spins."]}}